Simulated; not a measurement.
{"formula": "CaMg2In2", "space_group": "I4/mmm", "property": "plasma frequency and Fermi velocity", "method": {"name": "r²SCAN", "program": "The DFT code and BoltzTraP2 26.3.1", "known_error": "In our tests on 28 metals, its plasma frequencies missed the measured ones by 13% in the median and were mostly too high, most of all in the magnets Fe and FeSn, at 1.7 and 2.6 times the measured."}, "notes": ["BoltzTraP2 interpolated the bands from 338 irreducible k-points. The sums over the Fermi surface are at 300 K, without spin–orbit coupling. The plasma frequency is Drude's, unscreened. All electrons are taken to have one mean free path λ, which isn't calculated. Correlations that make electrons heavier are left out."], "structure": {"cell": {"a": 4.529, "c": 12.939}, "sites": [["Ca", "2a", 0, 0, 0], ["Mg", "4d", 0, 0.5, 0.25], ["In", "4e", 0, 0, 0.3926]], "relaxed_in": "r²SCAN", "starting_structure": "a calculated one from the Alexandria database"}, "values": {"plasma_frequency_eV": 5.03, "rms_fermi_velocity_1e5_m_per_s": 7.87, "resistivity_times_mean_free_path_1e-16_ohm_m2": 16.3, "lowest_plasma_frequency_eV": 3.64, "highest_plasma_frequency_eV": 5.6, "resistivity_times_mean_free_path_along_best_axis_1e-16_ohm_m2": 13.2, "resistivity_times_mean_free_path_along_worst_axis_1e-16_ohm_m2": 30.4}, "ground_state": {"method": "r²SCAN", "program": "dft", "energy_above_hull_meV_per_atom": 30, "magnetic_order": "none"}, "notes_on_the_results": {"notes": ["The plasma frequency is 5.60 eV in the ab plane and 3.64 along c, with a root mean square of 5.03. On their own k-mesh, these sums have 0.42 states per eV and atom at the Fermi level.", "The resistivity times λ is 13.2 × 10⁻¹⁶ Ω m² in the ab plane and 30.4 along c, with a harmonic mean of 16.3."]}, "run_times": {"this_property": ["r²SCAN single point with band energies, 4 runs (5 atoms, 400 k-points): from 13 s (bands at 65 k-points) to 17 s (bands at 320 k-points) on 4 vCPUs (AMD EPYC), summing to 58 s.", "r²SCAN single point with band energies (5 atoms, 400 k-points, bands at 338 k-points): 7 s on 16 vCPUs (AMD EPYC).", "BoltzTraP2, band interpolation and Boltzmann transport, 3 runs (5 atoms, 6 bands): from 13 s (65 irreducible k-points) to 21 s (338 irreducible k-points) on 4 vCPUs (AMD EPYC), summing to 48 s.", "Together these used 8.9 vCPU-minutes."]}}